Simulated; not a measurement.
{"what": "The least recoil energy that knocks Si(NH₂) off a surface, as in sputtering and in the ion step of plasma atomic layer etching", "surface": "β-Si₃N₄(10-10) with 4.5 NH₂ and 4.5 NH per nm²", "kick": "It's given to the group Si(NH₂), led by its Si, along the outward normal. All its atoms get the same velocity, whereas a real collision usually hits one. Of a recoil of the Si alone, only 64% would be the motion of the group as a whole, so its threshold could be quite different.", "series": "Other records change the material, its ending, the modifier, its coverage, the kicked atoms or the angle.", "method": "Born–Oppenheimer molecular dynamics in plane-wave PAW DFT, with r²SCAN in VASP, a cutoff of 400 eV and no dipole correction. It has Γ alone, Gaussian smearing of 0.08 eV, whose free energy it follows, and the PAW files H, N and Si.", "search": "The kicked atoms are given one common velocity, and the rest start still, at 0 K. Velocity Verlet moves them on VASP's forces, with no thermostat and a time step that keeps each move under about 0.1 Å. As bonds stretch, the electrons are solved again from spin-polarised starts, and a lower state is taken. A trial near the threshold then goes back to about where that state became the lower. The energy that it still gains is added to the outward motion of the kicked atoms and their ligands. A trial ends once the leading atom has turned back, or has come clear, with whatever it carries, by 2.5 Å more than the covalent radii's sum and at least 4 Å, or by 0.8 Å less once it's over the whole slab and pulled by under 0.2 eV/Å. One that does neither in 1.6 ps or 700 steps, or that nears the slab's next image, counts as not leaving. One that is clear counts as leaving if it has energy to spare. That is its kinetic energy along the normal, less the binding that remains and the numerical drift of the total energy, of which a hot molecule, or one with atoms that weren't kicked, is charged only its rise's share. The binding comes from the slab and the fragment calculated apart, each neutral and as it stands. Kicks are tried until one that takes it off and one that doesn't lie within 6%. That assumes that a stronger kick never does less, which can fail where the atom runs into others or can take them with it. Where that seemed likely, a weaker kick was tried too.", "limits": "This is one site and one direction, and counts only the first flight. What leaves is taken to be neutral, and the electrons stay in their lowest state that was found. Their total spin is free to change, which a real flight may be too quick for, and would then cost more. There are no vibrations, which would spread the threshold, and no spin–orbit coupling, which would lower it for a heavy open-shell atom. It isn't the ion energy at which sputtering begins, since an ion passes on only part of its energy, and that has to be turned outwards.", "check_against_measurements": "Three thresholds in r²SCAN were checked against electron-beam damage. A threshold's largest part is the energy to free an atom, which was checked by 24 elements' cohesive energies, without zero-point or spin–orbit terms. In r²SCAN those are a mean of 0.36 eV (6%) off, and the differences between elements 0.51 eV (25%), of which 94% have the right sign. The three thresholds meet the marks that were set beforehand, and those differences miss theirs, of 20%. Neither check has a surface of this sort, so it's unchecked.", "slab": "H₃₀N₅₄Si₃₆, over 132 Å². The slab was cut from the bulk crystal, with six planes of Si. Its lowest layers are held at the bulk's places, and their cut bonds are capped with H. Its top was annealed with the learned potential PET-MAD-S 1.6, and r²SCAN+rVV10 then chose among several forms. Its lattice is r²SCAN+rVV10's, from our DFT code. Its free atoms were relaxed in r²SCAN in VASP, to a largest force of 0.03 eV/Å.", "threshold_in_r²SCAN": {"eV": 18.0, "between_eV": [17.96, 18.95], "found": "where the spare energy vanishes, by interpolation", "the_Si_leaves_just_above_it_as": "Si(NH₂)", "ratio_to_the_frozen_removal_energy": 1.43}, "the_kicked_atoms": {"about": "In r²SCAN, before the kick. Bonds are judged by distance, up to 1.25 times the covalent radii's sum, but none is counted between a compound's cations, and only one for an H on a non-metal. Bader's charges scatter by about 0.1 e between like atoms.", "kicked_mass_Da": 44.1, "depth_of_the_Si_under_the_highest_atom_Å": 2.23, "bonds_to_the_rest_Å": {"Si–N": [1.73, 1.73, 1.74]}, "bonds_within_the_group_Å": {"Si–N": [1.73], "N–H": [1.02, 1.02]}, "Bader_charges_e": {"the_kicked_Si": 3.08, "the_whole_group": 2.32, "mean_of_the_atoms_that_hold_it": {"N": -2.31}}, "the_slab's_gap_on_these_k_points_eV": 4.38}, "frozen_removal_energy": {"about": "The energy to take the kicked atoms far away with every atom frozen, theirs and the slab's, as single points on the r²SCAN structure. The slab and the free atoms are each neutral, and each the lowest that a few starting spins led to. The other methods start from r²SCAN's electronic states, and only rVV10 has long-range dispersion. Nothing relaxes, so it's more than a desorption energy.", "eV": {"r²SCAN": 12.62, "r²SCAN+rVV10": 12.9, "PBEsol": 12.9, "RPBE": 11.22, "HSE06": 12.78}, "the_methods": "agree that it costs energy", "spread_eV": 1.68, "spread_%_of_r²SCAN's": 13.3, "moments_in_r²SCAN_μB": {"free Si(NH₂)": 1, "the slab that is left": 1.0}}, "trials_in_r²SCAN": [{"kick_eV": 17.96, "outcome": "Si(NH₂) comes clear, but would fall back", "after_fs": 164, "steps_calculated": 133, "highest_rise_of_the_group's_centre_Å": 4.9, "kinetic_energy_along_the_normal_eV": 0.31, "binding_that_remains_eV": 0.25, "spare_eV": -0.04, "gained_by_changes_of_spin_state_eV": 0.12, "drift_of_the_total_energy_%_of_the_kick": 1.4}, {"kick_eV": 18.95, "outcome": "Si(NH₂) leaves", "after_fs": 107, "steps_calculated": 90, "highest_rise_of_the_group's_centre_Å": 4.85, "kinetic_energy_along_the_normal_eV": 2.1, "binding_that_remains_eV": 0.09, "spare_eV": 1.87, "gained_by_changes_of_spin_state_eV": 0.03, "drift_of_the_total_energy_%_of_the_kick": 1.2}], "the_slowest_flight_that_left": {"about": "In r²SCAN, after the kick of 18.95 eV. The rise, the kinetic energy and the pull are along the normal, for the centre of mass of the kicked atoms with any ligands that hung on them, less any that have broken away. Their moment is that within the PAW spheres, which hold only part of it.", "columns": ["fs", "rise_Å", "kinetic_energy_eV", "the_cell's_potential_energy_eV", "pull_back_eV_per_Å", "moment_μB"], "rows": [[5.92, 0.53, 16.59, 2.28, 8.06, 0.0], [11.97, 1.01, 12.14, 6.07, 9.71, 0.0], [19.59, 1.5, 7.61, 9.94, 8.2, 0.0], [29.4, 2.01, 5.15, 12.27, 1.63, 0.0], [40.43, 2.52, 4.52, 13.02, 1.39, 0.0], [52.43, 3.03, 3.76, 12.86, 1.51, 0.0], [65.93, 3.54, 3.0, 13.7, 1.51, 0.0], [79.98, 4.02, 2.4, 14.79, 1.04, 0.12], [96.18, 4.53, 2.11, 14.42, 0.1, 0.22]], "hardest_pull_eV_per_Å": 9.75, "at_a_rise_of_Å": 0.93, "as_Si(NH₂)_comes_clear": {"angle_from_the_normal_deg": 20, "kinetic_energy_of_its_sideways_motion_eV": 0.27, "kinetic_energy_of_its_rotation_and_vibration_eV": 0.33, "kinetic_energy_of_the_slab_eV": 1.96, "largest_move_of_an_atom_of_the_slab_Å": 1.25}}, "tests_of_the_method": {"The frozen removal energy in r²SCAN on a shifted 2×2 mesh": {"eV": 12.62, "difference_eV": 0.0, "difference_%": 0.0}}, "structure": {"about": "In Å, with atoms counted from 0.", "cell": [[11.558, 0.0, 0.0], [-1.572, 11.451, 0.0], [0.0, 0.0, 23.1]], "symbols": ["Si", "Si", "Si", "Si", "Si", "Si", "N", "N", "N", "N", "N", "N", "N", "N", "N", "N", "N", "N", "N", "N", "N", "N", "N", "N", "Si", "Si", "Si", "Si", "Si", "Si", "Si", "Si", "Si", "Si", "Si", "Si", "N", "N", "N", "N", "N", "N", "N", "N", "N", "N", "N", "N", "Si", "Si", "Si", "Si", "Si", "Si", "Si", "Si", "Si", "Si", "Si", "Si", "N", "N", "N", "N", "N", "N", "N", "N", "N", "N", "N", "N", "N", "N", "N", "N", "N", "N", "Si", "Si", "Si", "Si", "Si", "Si", "H", "H", "H", "H", "H", "H", "H", "H", "H", "H", "H", "H", "H", "H", "H", "H", "H", "H", "N", "N", "N", "N", "N", "N", "H", "H", "H", "H", "H", "H", "H", "H", "H", "H", "H", "H"], "positions": [[8.683, 2.225, 3.477], [10.872, 0.317, 3.477], [6.495, 4.134, 3.477], [-0.071, 9.859, 3.477], [2.118, 7.951, 3.477], [4.306, 6.042, 3.477], [5.232, 0.477, 3.956], [5.848, 10.02, 3.956], [3.044, 2.386, 3.956], [8.037, 8.111, 3.956], [10.225, 6.203, 3.956], [0.855, 4.294, 3.956], [7.058, 2.571, 3.975], [9.247, 0.663, 3.975], [4.87, 4.48, 3.975], [9.863, 10.205, 3.975], [0.493, 8.297, 3.975], [2.681, 6.388, 3.975], [3.159, 9.145, 4.179], [5.348, 7.237, 4.179], [0.971, 11.054, 4.179], [7.536, 5.328, 4.179], [9.725, 3.42, 4.179], [0.355, 1.511, 4.179], [2.614, 10.729, 4.629], [4.802, 8.82, 4.629], [1.998, 1.186, 4.629], [6.991, 6.912, 4.629], [9.18, 5.004, 4.629], [-0.19, 3.095, 4.629], [6.138, 1.516, 4.997], [6.754, 11.059, 4.997], [3.95, 3.425, 4.997], [8.943, 9.15, 4.997], [-0.427, 7.242, 4.997], [1.761, 5.333, 4.997], [7.251, 0.6, 5.944], [7.867, 10.143, 5.944], [5.063, 2.509, 5.944], [10.056, 8.235, 5.944], [0.686, 6.326, 5.944], [2.874, 4.417, 5.944], [2.74, 10.808, 6.358], [4.929, 8.9, 6.358], [2.124, 1.266, 6.358], [7.117, 6.991, 6.358], [9.306, 5.083, 6.358], [-0.064, 3.174, 6.359], [3.856, 9.885, 7.311], [6.044, 7.977, 7.311], [3.24, 0.342, 7.311], [8.233, 6.068, 7.311], [10.421, 4.159, 7.311], [1.051, 2.251, 7.311], [7.369, 0.724, 7.671], [7.985, 10.267, 7.671], [5.181, 2.633, 7.671], [10.174, 8.358, 7.671], [0.804, 6.45, 7.671], [2.992, 4.541, 7.671], [6.814, 2.299, 8.145], [9.002, 0.39, 8.145], [4.625, 4.207, 8.145], [9.618, 9.933, 8.145], [0.248, 8.024, 8.144], [2.437, 6.116, 8.145], [2.963, 8.842, 8.369], [5.151, 6.934, 8.369], [0.774, 10.751, 8.369], [7.34, 5.026, 8.369], [9.528, 3.117, 8.369], [0.158, 1.209, 8.369], [4.758, 10.96, 8.307], [6.947, 9.051, 8.307], [4.142, 1.417, 8.307], [9.136, 7.143, 8.307], [-0.235, 5.234, 8.307], [1.954, 3.326, 8.307], [1.333, 9.176, 8.847], [3.522, 7.267, 8.847], [-0.855, 11.084, 8.847], [5.71, 5.359, 8.847], [7.899, 3.45, 8.847], [10.087, 1.542, 8.847], [4.838, 0.961, 3.159], [5.454, 10.504, 3.159], [2.649, 2.87, 3.159], [7.642, 8.595, 3.159], [9.831, 6.686, 3.159], [0.461, 4.778, 3.159], [8.768, 2.326, 2.0], [10.956, 0.417, 2.0], [6.58, 4.234, 2.0], [0.014, 9.96, 2.0], [2.203, 8.051, 2.0], [4.391, 6.142, 2.0], [5.144, 10.5, 9.126], [7.333, 8.591, 9.126], [4.529, 0.957, 9.126], [9.522, 6.682, 9.125], [0.152, 4.774, 9.126], [2.341, 2.865, 9.125], [1.282, 8.915, 10.555], [3.471, 7.006, 10.555], [-0.906, 10.824, 10.555], [5.659, 5.098, 10.555], [7.847, 3.189, 10.555], [10.036, 1.281, 10.555], [6.934, 3.431, 10.94], [9.123, 1.521, 10.941], [4.747, 5.341, 10.941], [9.74, 11.065, 10.941], [0.369, 9.158, 10.94], [2.558, 7.246, 10.942], [1.991, 9.428, 11.074], [4.18, 7.519, 11.074], [-0.198, 11.337, 11.074], [6.368, 5.611, 11.073], [8.555, 3.702, 11.074], [10.744, 1.793, 11.074]], "held_atoms": [0, 1, 2, 3, 4, 5, 6, 7, 8, 9, 10, 11, 12, 13, 14, 15, 16, 17, 18, 19, 20, 21, 22, 23, 24, 25, 26, 27, 28, 29, 30, 31, 32, 33, 34, 35, 84, 85, 86, 87, 88, 89, 90, 91, 92, 93, 94, 95], "kicked_atoms": [78, 102, 112, 114], "direction_of_the_kick": [0, 0, 1], "moves_of_over_0.2_Å_by_the_end_of_the_trial_at_18.95_eV": {"N 63": [-0.02, -0.04, 0.21], "N 64": [-0.11, -0.12, -0.11], "N 66": [0.39, -0.01, 0.09], "N 67": [0.03, 0.0, 0.21], "N 71": [0.08, 0.0, 0.27], "Si 78": [-0.47, 0.46, 4.91], "Si 80": [0.11, -0.1, 0.3], "H 96": [-0.32, 0.34, 0.09], "H 97": [-0.42, 0.32, 0.2], "H 98": [-0.34, 0.3, 0.1], "H 99": [-0.24, 0.14, 0.1], "H 101": [-0.24, 0.16, 0.2], "N 102": [-0.38, 0.88, 4.73], "N 103": [-0.46, -0.13, 0.09], "N 104": [0.05, -0.15, 0.24], "H 109": [-0.09, -0.27, 0.1], "H 110": [-0.03, -0.24, 0.01], "H 111": [0.36, -1.19, 0.01], "H 112": [0.65, 1.58, 4.68], "H 113": [-0.55, -0.55, -0.23], "H 114": [-0.99, -0.43, 4.83], "H 115": [-0.98, 0.06, 0.29], "H 116": [-1.14, 0.1, 0.19], "H 117": [-0.18, 0.11, 0.14], "H 118": [0.1, -0.22, 0.08], "H 119": [-0.14, -0.15, 0.27]}}, "run_times": ["r²SCAN relaxation in VASP (120 atoms): 245 s on 32 vCPUs (AMD EPYC).", "single point in VASP (r²SCAN), 6 runs (116 to 120 atoms): 67 to 1,206 s each on 32 vCPUs (AMD EPYC, Intel Xeon).", "single points of a free atom or molecule in VASP, in several spin states (r²SCAN), 3 runs (4 atoms): 30 to 49 s each on 16 vCPUs (AMD EPYC).", "a leg of a r²SCAN trajectory in VASP, 9 runs (120 atoms): 1,231 to 4,608 s each on 32 vCPUs (AMD EPYC, Intel Xeon).", "single points in VASP (r²SCAN, r²SCAN+rVV10, PBEsol, RPBE), 2 runs (116 to 120 atoms): 114 to 206 s each on 32 vCPUs (AMD EPYC).", "single points of a free atom or molecule in VASP, in several spin states (r²SCAN, r²SCAN+rVV10, PBEsol, RPBE) (4 atoms): 87 s on 16 vCPUs (AMD EPYC).", "r²SCAN single point in VASP, with Bader's charges by critic2 (120 atoms): 107 s on 32 vCPUs (AMD EPYC).", "single points in VASP (r²SCAN, HSE06), 2 runs (116 to 120 atoms): 236 to 1,100 s each on 32 vCPUs (AMD EPYC, Intel Xeon).", "single points of a free atom or molecule in VASP, in several spin states (r²SCAN, HSE06) (4 atoms): 64 s on 16 vCPUs (AMD EPYC)."]}